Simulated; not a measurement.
{"formula": "MgTi2O5", "space_group": "C2/c", "property": "spin–orbit splittings at the band edges", "method": {"name": "r²SCAN with spin–orbit coupling", "program": "dft", "known_error": "In our tests on 11 semiconductors with no atom heavier than tellurium, r²SCAN's split-off energies were typically 5% under the measured ones (in Carrier and Wei, arXiv:cond-mat/0403409), while its gaps are usually too narrow, and its spin splittings have had only one test against measurement (Sakano et al., arXiv:1205.3005)."}, "notes": ["The bands, and so the gap, were made self-consistent with spin–orbit coupling, with no atom moved.", "The crystal has an inversion, which with time reversal keeps every level twofold, so no band's spins are split.", "Coordinates of k are in the reciprocal axes of the conventional cell.", "The remaining notes are on the crystal's structure and ground state.", "In a wide-gap oxide of Ti, V, Nb, Ta, Mo or W, the gap in r²SCAN is typically 0 to 15% below the measured edge of absorption, by our tests."], "structure": {"cell": {"a": 10.004, "b": 5.124, "c": 7, "beta": 110.33}, "sites": [["Mg", "4a", 0, 0, 0], ["Ti", "8f", 0.1343, 0.4843, 0.2216], ["O", "4e", 0, 0.2171, 0.25], ["O", "8f", 0.0864, 0.3518, 0.9458], ["O", "8f", 0.1942, 0.173, 0.6638]], "relaxed_in": "r²SCAN", "starting_structure": "a calculated one from the Open Quantum Materials Database"}, "values": {"r²SCAN_gap_without_the_coupling_eV": 3.16, "r²SCAN_gap_with_the_coupling_eV": 3.16, "valence_top_at": "near k = (0.92, 0, −0.6)", "conduction_bottom_at": "zone-boundary point k = (0.5, 0.5, −0.5)", "valence_spin_splitting_meV": 0, "valence_spin_splitting_coefficient_α_eV_Å": 0, "conduction_spin_splitting_meV": 0, "conduction_spin_splitting_coefficient_α_eV_Å": 0}, "measured": ["Measured on MgTi2O5 (Cmcm): band gap 3.6 eV (298 K)."], "ground_state": {"method": "r²SCAN", "program": "dft", "energy_above_hull_meV_per_atom": 23, "magnetic_order": "none"}, "notes_on_the_results": {"notes": ["Without the coupling, neither edge is a threefold level that lies clear of the other bands, so no split-off energy is given.", "The remaining notes are on the crystal's structure and ground state.", "The crystal lies 23 meV per atom above another structure of this formula, one from the Materials Project in space group Cmcm."]}, "run_times": {"this_property": ["r²SCAN+SOC single point with band energies (16 atoms, 72 k-points, with a search for the band edges over many further k-points): 16 s on 16 vCPUs (AMD EPYC)."]}}